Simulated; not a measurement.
{"formula": "Sr2Pb2ErCu3O8", "space_group": "P4/mmm", "property": "effective masses", "method": {"name": "r²SCAN without spin–orbit coupling or phonons, as the bare bands' conductivity masses, averaged over each edge's carriers at 300 K", "program": "Our DFT code and BoltzTraP2 26.3.1", "known_error": "We have no test on magnets, whose masses depend strongly on the functional."}, "notes": ["A carrier's mass is the harmonic mean over directions.", "The distance to the next band is the least at one k-point, among the states within 0.1 eV of the edge.", "Spin–orbit coupling on its heavy atoms can change the masses markedly.", "Real 4f levels, which are left out, can lie within the gap, and then take the place of a band edge.", "The moments are held in their order, which a real crystal may have lost at 300 K. Another order, even of nearly the same energy, can halve or double a heavy mass.", "Values are capped at 50 mₑ. A heavier mass is only rough, and the interpolation's noise can make it far too light.", "The remaining notes are on the crystal's structure and ground state.", "Er is calculated as trivalent, with its 4f electrons held in the core, so their moment and levels are left out. Its PAW file is pslibrary's, regenerated with an added f projector that was set by agreement with VASP.", "r²SCAN binds monovalent Cu in oxides too weakly against divalent Cu and the metal, by about 0.1 eV for each Cu atom in our test against measurement. So it makes Cu₂O unstable against CuO and Cu, though the real one is stable.", "The ground state's values with spin–orbit coupling are our DFT code's without it, plus the changes that VASP finds in r²SCAN, since our DFT code can't add it with our PAW files that hold 4f electrons in the core.", "r²SCAN can choose the wrong magnetic order, or give one to a crystal that really has none."], "caution": "Some of these results are doubtful; see the notes after them.", "values": {"electron_mass_mₑ": 0.95, "electron_masses_by_direction_mₑ": {"in the ab plane": 0.7, "along c": 3.1}, "electron_density_of_states_mass_mₑ": 1.6, "effective_density_of_conduction_states_at_300_K_per_cm3": 4.9e+19, "distance_to_the_next_conduction_band_of_its_spin_eV": 0.0, "hole_mass_mₑ": 0.58, "hole_masses_by_direction_mₑ": {"in the ab plane": 0.38, "along c": "over 50"}, "hole_density_of_states_mass_mₑ": 2.7, "effective_density_of_valence_states_at_300_K_per_cm3": 1.1e+20, "distance_to_the_next_valence_band_of_its_spin_eV": 0.0}, "structure": {"cell": {"a": 3.793, "c": 15.751}, "sites": [["Sr", "2g", 0, 0, 0.2193], ["Pb", "2h", 0.5, 0.5, 0.3866], ["Er", "1a", 0, 0, 0], ["Cu", "1b", 0, 0, 0.5], ["Cu", "2h", 0.5, 0.5, 0.1013], ["O", "2g", 0, 0, 0.3829], ["O", "2h", 0.5, 0.5, 0.2497], ["O", "4i", 0, 0.5, 0.0902]], "relaxed_in": "r²SCAN", "starting_structure": "a calculated one from the Materials Project"}, "ground_state": {"method": "r²SCAN", "program": "our DFT code", "energy_above_hull_meV_per_atom": 17, "magnetic_order_without_4f_moments": "antiferromagnetic"}, "notes_on_the_results": {"notes": ["Two bands of one spin meet at the conduction bottom.", "Holes: 0.38 mₑ in the ab plane and 4100 along c, with a harmonic mean of 0.58. Their density-of-states mass, with all bands and valleys, is 2.66 mₑ. At the edge's own wavevector, the next band of its spin lies 0.02 eV lower. Among the states within 0.1 eV of the edge, that vertical distance falls to zero.", "HSE06 puts a band edge in another valley, so the masses may differ from these.", "The gap of these bands, 0.50 eV, is well under HSE06's, 2.20, but HSE06 can overstate the gaps of such compounds, so either may be the nearer.", "The magnetic cell is twice as large as the crystal's primitive cell. That folds the bands, so the next band can be the same one, brought from another wavevector.", "The remaining notes are on the crystal's structure and ground state.", "The ground state's band edges weren't searched for again with spin–orbit coupling, so its gap with that may be too wide.", "Without a U, the gap in r²SCAN of a compound with moments on an open d shell can be several times too narrow."]}, "run_times": {"this_property": ["Our DFT code, r²SCAN single point with band energies, 7 runs (32 atoms, 100 k-points, spin-polarised): from 27 s (bands at 1 k-point) to 1.9 min (bands at 320 k-points) on 16 vCPUs (AMD EPYC), summing to 9.1 min.", "BoltzTraP2, band interpolation and Boltzmann transport (32 atoms, 10 bands, 557 irreducible k-points): 9 s on 4 vCPUs (AMD EPYC).", "Together these used 2.4 vCPU-hours."]}}